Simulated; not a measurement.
{"formula": "La3RuGa2", "space_group": "Pnma", "property": "orbital make-up of the electronic states", "method": {"name": "r²SCAN, with Löwdin's projections of the states", "program": "our DFT code", "known_error": "In our tests on 61 crystals, our DFT code and VASP agreed within 0.05 eV on a centre and 1 point on a share nine times in ten, but another choice of orbitals often changes a share by 10 to 60% of itself, and typically moves a centre by 0.1 eV, or by 0.3 for an early metal's d and 0.7 for a metal's p."}, "notes": ["Our DFT code projects the states on free atoms' orbitals, made orthogonal by Löwdin's method, and our own script averages over energy, so counts and shares are approximate.", "A shell's centre is the mean energy of the middle 80% of its filled states, over all its element's atoms, and its marks are the means around their 10% and 90% points. Its count includes its share of the bonds, so a formally empty shell has one too.", "Energies are from the Fermi level, and states are counted down to −12 eV, or −17 for La 5d, Ga 4s and Ga 4p. A shell may have gaps between its marks, so its centre is a mean and needn't be a level. Weight in a distant band can pull a mark far out, and the centre too.", "Densities of states are of both spins, and are converged to about 5%, except beside narrow peaks and in dips. Those at the Fermi level are averaged over about 0.1 eV, so beside a steep edge they take in its tail.", "The rest of the states lies in shells that aren't named, such as most elements' outer s, or in no orbital, as between the atoms. Most metals' empty p shells aren't projected on, so their neighbours' counts and shares take in part of that weight.", "The d shell of La is wide enough to take in part of the neighbours' states, so its weight in the filled states and at the Fermi level can be too high.", "The f shell of La is empty in the free atom, so its count is mixed in from other states, and its weight in the filled states and at the Fermi level depends much on the projection."], "values": {"filled_shells": {"La 5d": {"electrons_per_atom": 2.1, "centre_eV": -1.71, "lower_mark_eV": -5.1, "upper_mark_eV": -0.3}, "La 4f": {"electrons_per_atom": 0.2, "centre_eV": -1.29, "lower_mark_eV": -3.4, "upper_mark_eV": -0.1}, "Ru 4d": {"electrons_per_atom": 7.3, "centre_eV": -2.04, "lower_mark_eV": -3.0, "upper_mark_eV": -0.9}, "Ga 4s": {"electrons_per_atom": 1.2, "centre_eV": -6.08, "lower_mark_eV": -6.6, "upper_mark_eV": -3.8}, "Ga 4p": {"electrons_per_atom": 2.1, "centre_eV": -1.51, "lower_mark_eV": -2.9, "upper_mark_eV": -0.2}}, "states_at_the_fermi_level_per_eV_per_atom": 0.99, "mean_states_per_eV_per_atom_in_ranges_from_the_fermi_level": {"−1.5 to 0 eV": 0.83, "−0.3 to 0 eV": 0.96, "0 to 0.3 eV": 0.93, "0 to 1.5 eV": 0.91}, "shares_at_the_fermi_level_percent": {"La 5d": 45, "Ga 4p": 29, "Ru 4d": 13, "La 4f": 6, "Ga 4s": 1, "the rest": 6}, "states_at_the_fermi_level_per_eV_per_atom_of_its_element": {"La 5d": 0.89, "La 4f": 0.12, "Ru 4d": 0.75, "Ga 4s": 0.029, "Ga 4p": 0.87}}, "structure": {"cell": {"a": 12.534, "b": 4.662, "c": 11.051}, "sites": [["La", "4c", 0.0592, 0.25, 0.1122], ["La", "4c", 0.2325, 0.25, 0.7877], ["La", "4c", 0.3901, 0.25, 0.0558], ["Ru", "4c", 0.1072, 0.25, 0.3438], ["Ga", "4c", 0.28, 0.25, 0.4856], ["Ga", "4c", 0.4832, 0.25, 0.7945]], "relaxed_in": "r²SCAN", "starting_structure": "a calculated one from the Alexandria database"}, "ground_state": {"method": "r²SCAN", "program": "our DFT code", "energy_above_hull_meV_per_atom": 56, "magnetic_order": "none"}, "notes_on_the_results": {"notes": ["Within 1.5 eV of the Fermi level the density of states, per eV and atom and averaged over about 0.1 eV, is highest (1.22) at +1.45 eV. Within 1.5 eV of the Fermi level it is lowest (0.41) at −1.35 eV."]}, "run_times": {"this_property": ["Our DFT code, r²SCAN single point with density of states (24 atoms, 96 k-points, 504-point k-mesh for the density of states): 3.2 min on 16 vCPUs (Intel Xeon)."]}}